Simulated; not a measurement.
{"formula": "MgInAlS4", "space_group": "I-4", "property": "Seebeck coefficient against doping and temperature", "of": {"carriers": "holes"}, "method": {"name": "Boltzmann equation at a constant relaxation time, on r²SCAN's bands with spin–orbit coupling", "program": "The DFT code and BoltzTraP2 26.3.1", "known_error": "In our only tests with gaps over 1 eV in r²SCAN, on three oxides and TiCoSb, whose gaps reach 2.2 eV, it fell short of all 14 measured coefficients, typically by a third."}, "notes": ["BoltzTraP2 interpolated the bands from 208 k-points that symmetry leaves distinct, and misses further points near the edges by about 1 meV.", "Each mass is that of one parabolic band with as many holes and the same conductivity or Seebeck coefficient.", "The values without an axis are for grains of all orientations side by side.", "While one sign of carrier conducts, the coefficient depends on how the relaxation time changes with energy, and not on its length. The second set of values has scattering in proportion to the density of states, which in doped crystals missed measurements by more, nearly always falling short, and sometimes had the wrong sign.", "Doping only moves the Fermi level in the static crystal's bands, which is crude at 10²¹ per cm³. Phonon drag and polarons are left out, and whether the crystal can be so doped or so heated isn't calculated.", "The remaining notes are on the crystal's structure and ground state.", "The gap in r²SCAN is typically 20 to 30% too narrow, by our tests."], "caution": "Some of these results are doubtful; see the notes after them.", "values": {"net_doping_per_cm3": [1e+18, 1e+19, 1e+20, 1e+21], "seebeck_coefficient_microvolt_per_K": {"300 K": [732, 534, 338, 156], "600 K": [804, 605, 407, 211], "900 K": [838, 639, 441, 243]}, "seebeck_coefficient_with_scattering_by_density_of_states_microvolt_per_K": {"300 K": [657, 459, 265, 100], "600 K": [776, 578, 381, 198], "900 K": [836, 638, 440, 249]}, "seebeck_coefficient_by_axis_microvolt_per_K": {"a": {"300 K": [737, 538, 342, 160], "600 K": [806, 607, 409, 212], "900 K": [838, 640, 442, 243]}, "c": {"300 K": [720, 522, 326, 141], "600 K": [797, 599, 401, 206], "900 K": [836, 638, 440, 243]}}, "conductivity_over_relaxation_time_1e18_per_ohm_m_s": {"300 K": [0.011, 0.11, 1.0, 8.9], "600 K": [0.0071, 0.071, 0.7, 6.5], "900 K": [0.0057, 0.056, 0.56, 5.3]}, "conductivity_over_relaxation_time_by_axis_1e18_per_ohm_m_s": {"a": {"300 K": [0.012, 0.12, 1.2, 10], "600 K": [0.0082, 0.082, 0.81, 7.5], "900 K": [0.0065, 0.065, 0.65, 6.2]}, "c": {"300 K": [0.008, 0.08, 0.79, 6.5], "600 K": [0.005, 0.05, 0.49, 4.5], "900 K": [0.0039, 0.039, 0.39, 3.6]}}, "fermi_level_below_the_valence_band_top_eV": {"300 K": [-0.16, -0.1, -0.04, 0.03], "600 K": [-0.38, -0.26, -0.14, -0.01], "900 K": [-0.61, -0.44, -0.26, -0.07]}, "conductivity_mass_in_electron_masses": {"300 K": [2.7, 2.7, 2.7, 3.2], "600 K": [4.0, 4.0, 4.0, 4.3], "900 K": [5.0, 5.0, 5.0, 5.3]}, "seebeck_mass_in_electron_masses": {"300 K": [6.4, 6.4, 6.4, 6.4], "600 K": [5.5, 5.5, 5.5, 5.3], "900 K": [4.8, 4.8, 4.8, 4.6]}, "highest_power_factor_over_relaxation_time_1e10_W_per_m_K2_s": {"300 K": 22, "600 K": 29, "900 K": 32}, "doping_at_that_power_factor_per_cm3": {"300 K": 9e+20, "600 K": 1e+21, "900 K": 1e+21}, "seebeck_coefficient_at_that_power_factor_microvolt_per_K": {"300 K": 167, "600 K": 211, "900 K": 243}, "gap_of_these_bands_eV": 2.99}, "structure": {"cell": {"a": 5.716, "c": 10.312}, "sites": [["Mg", "2a", 0, 0, 0], ["In", "2b", 0, 0, 0.5], ["Al", "2c", 0, 0.5, 0.25], ["S", "8g", 0.2371, 0.2599, 0.1368]], "relaxed_in": "r²SCAN", "starting_structure": "a calculated one, made by putting other elements into a structure from the Materials Project or the Crystallography Open Database and relaxing it with the learned potential PET-OMat"}, "ground_state": {"method": "r²SCAN", "program": "dft", "energy_above_hull_meV_per_atom": 15, "magnetic_order": "none"}, "notes_on_the_results": {"notes": ["The bands have a gap of 2.99 eV, against a gap of 2.99 eV without spin–orbit coupling.", "Within 0.3 eV of their top, the valence bands have maxima at a point near k = (0.51, 0.07, 0) (4 valleys), at the zone-boundary point k = (0.5, 0.5, 0) (2 valleys, 0.02 eV lower), at Γ (one valley, 0.17 eV lower) and at Γ (one valley, 0.24 eV lower). Here k is in the reciprocal axes of the conventional cell. Valleys with a barrier of under 15 meV between them count as one.", "The highest power factor is sought among the dopings of 10¹⁷ to 10²¹ per cm³ that give the coefficient the carriers' own sign, and leave the Fermi level within 0.5 eV of the gap. At 600 and 900 K it is still rising at one of those limits."]}, "run_times": {"this_property": ["r²SCAN+SOC single point with band energies, 3 runs (7 atoms, 4×4×4 k-mesh): from 7 s (bands at 24 k-points) to 27 s (bands at 185 k-points) on 16 vCPUs (AMD EPYC), summing to 42 s.", "BoltzTraP2, band interpolation and Boltzmann transport (7 atoms, 14 bands, 208 irreducible k-points): 11 s on 4 vCPUs (Intel Xeon).", "BoltzTraP2, band interpolation and search for valleys (7 atoms, 14 bands, 208 irreducible k-points): 4 s on 4 vCPUs (Intel Xeon).", "Together these used 12 vCPU-minutes."]}}